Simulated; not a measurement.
{"formula": "LiAlSe2", "space_group": "Pna2_1", "property": "relaxed structure and formation energy", "method": {"name": "r²SCAN", "program": "dft", "known_error": "On compounds other than oxides and halides in our tests, it missed measured formation enthalpies by 0.06 eV per atom and volumes by 1.6% on average. Its competing phases and elements may have used one too. Put on one zero, their energies agreed within 0.13 meV per atom in nine of ten, but about one magnetic run in fifty ended in another state."}, "notes": ["A learned potential took the relaxation's first steps, and DFT finished it. No distortion of lower symmetry was looked for, except any that an order of spins or orbitals brings, so the crystal may be unstable against one.", "The hull is built from a list of measured and predicted phases of these elements, in the same method. Most of those were relaxed by a learned potential and then loosely by DFT, which in a few left the potential's cell as it was.", "A label such as Se1 counts that element's sites, in the structure's order.", "The formation energy is relative to bcc Li, fcc Al and trigonal Se.", "The gap in r²SCAN is typically 20 to 30% too narrow, by our tests."], "values": {"formation_energy_eV_per_atom": -1.265, "energy_above_hull_meV_per_atom": 0, "cohesive_energy_eV_per_atom": 3.82, "band_gap_eV": 3.81, "gap_is_direct": true, "least_direct_gap_eV": 3.81, "density_g_per_cm3": 3.42, "volume_Å3_per_atom": 23.29, "magnetic_order": "none", "dimensions_of_bonding": 3, "is_polar": true, "nearest_neighbours_Å": {"Al–Se": 2.39, "Li–Se": 2.54}, "neighbours": {"Li": "4 Se at 2.54 to 2.58 Å [LiSe₄ tetrahedron, angles 107 to 115°]", "Al": "4 Se (2 at 2.39 and 2 at 2.40 Å) [AlSe₄ tetrahedron]", "Se1": "2 Al at 2.39 and 2.40 Å and 2 Li at 2.54 and 2.55 Å", "Se2": "2 Al at 2.39 and 2.40 Å and 2 Li at 2.56 and 2.58 Å"}, "shortest_distances_of_other_pairs_Å": {"Li–Al": 3.92, "Al–Al": 4.0}, "lowest_mixture_of_other_formulas": [{"formula": "Al2Se3", "space_group": "Cc", "share_of_atoms": 0.625, "formation_energy_eV_per_atom": -1.006, "structure_is_from": "the Materials Project"}, {"formula": "Li2Se", "space_group": "Fm-3m", "share_of_atoms": 0.375, "formation_energy_eV_per_atom": -1.429, "structure_is_from": "the Materials Project"}], "energy_above_that_mixture_meV_per_atom": -101}, "measured": ["Measured at an unlisted temperature: a = 6.823 Å, b = 8.266 Å and c = 6.524 Å (Inorganic Chemistry, 2000; COD 4321118). The relaxed volume is 1.3% larger. In the measured cell, the relaxed fractional coordinates put every atom within 0.03 Å of its measured place.", "Measured: band gap 3.6 eV (powder, optical band gap)."], "structure": {"cell": {"a": 6.855, "b": 8.284, "c": 6.563}, "sites": [["Li", "4a", 0.0865, 0.1221, 0], ["Al", "4a", 0.0733, 0.626, 0.0037], ["Se", "4a", 0.0644, 0.616, 0.3692], ["Se", "4a", 0.0943, 0.1369, 0.39]], "relaxed_in": "r²SCAN", "before_relaxation": {"source": "a measured one from the Crystallography Open Database", "space_group": "Pna2_1", "cell": {"a": 6.823, "b": 8.266, "c": 6.524}, "sites": [["Li", "4a", 0.0849, 0.1188, 0], ["Al", "4a", 0.0735, 0.6256, 0.003], ["Se", "4a", 0.0637, 0.6152, 0.3693], ["Se", "4a", 0.094, 0.1371, 0.3899]]}}, "notes_on_the_results": {"notes": ["Through its 4 Se, Li shares corners with 4 Li (Li–Se–Li 103 to 105°) and 8 Al. Through its 4 Se, Al shares corners with 8 Li and 4 Al (Al–Se–Al 113 to 114°).", "Another structure of this formula, one built by analogy with a form of LiAlTe₂, in space group I-42d, is level with the crystal, and has nearly the same volume.", "The relaxed crystal is itself among the listed phases, one from the Materials Project, and the Materials Project or the COD lists a sample in its space group.", "No moments survive from a start with parallel spins.", "The band gap is direct, at Γ."]}, "run_times": {"relaxation_and_ground_state": ["The learned potential PET-MAD, first guess at the structure, which DFT may not use (16 atoms): 12 s on 4 vCPUs (Intel Xeon).", "r²SCAN single point, 2 runs (16 atoms): 23 s (96 k-points) and 32 s (36 k-points, spin-polarised) on 4 vCPUs (AMD EPYC).", "r²SCAN relaxation (16 atoms, 36 k-points, 4 steps): 10 s on 16 vCPUs (AMD EPYC).", "r²SCAN single point with band energies (16 atoms, 36 k-points, bands at 66 k-points): 15 s on 16 vCPUs (AMD EPYC).", "r²SCAN single point with band energies (16 atoms, 36 k-points, bands at 11 k-points): 25 s on 4 vCPUs (AMD EPYC).", "Together these used 13 vCPU-minutes."]}}